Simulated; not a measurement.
{"formula": "Tl2CoNp3O12", "space_group": "C2/m", "property": "magnetic ground state among collinear orders", "method": {"name": "r²SCAN", "program": "dft", "known_error": "On compounds of Ce, Yb and the actinides in our tests, it told rightly whether a magnet has a net moment or is an antiferromagnet in 29 of 41, and gave moments to 30 of 43 that have no magnetic order."}, "notes": ["The moments are spins alone, and a site's is that within a sphere whose radius is about 0.4 of its atom's shortest bond.", "A label such as Np2 counts that element's sites, in the structure's order.", "The values with spin–orbit coupling rest on a further run, with no atom moved and the spins started along c. All the others leave it out. A small change in an actinide's spin doesn't show that the coupling matters little.", "A partly filled 5f shell has several states in r²SCAN, and a calculation can end in one that is up to 0.1 eV per atom above the lowest, with another gap and another ranking of the magnetic orders. An order of the 5f electrons can distort a crystal far more here than it really does: in our tests it strained a cubic one by 3.5%.", "The moments on neptunium are the spins alone, without the orbital moment, which opposes the spin and is usually as large or larger. The real moments on neptunium, and their order, may be quite different, or they may vanish.", "The fillings of the 5f orbitals in these states weren't compared, so some of the difference between them may not be a coupling of the spins.", "r²SCAN puts the filled 5f levels of neptunium too high and the empty ones too low, so the real gap may be much wider than r²SCAN's, as it was by 1.5 to 2 eV in our tests of three dioxides.", "With spin–orbit coupling a gap in r²SCAN is usually too narrow, so it needn't be nearer the real one than the gap without."], "caution": "Some of these results are doubtful; see the notes after them.", "structure": {"cell": {"a": 12.117, "b": 7.742, "c": 7.234, "beta": 119.72}, "sites": [["Tl", "4i", 0.3951, 0, 0.6803], ["Co", "2a", 0, 0, 0], ["Np", "2c", 0, 0, 0.5], ["Np", "4e", 0.25, 0.25, 0], ["O", "4i", 0.0511, 0, 0.2889], ["O", "4i", 0.3335, 0, 0.0562], ["O", "8j", 0.1196, 0.1747, 0.0575], ["O", "8j", 0.1315, 0.1895, 0.6673]], "relaxed_in": "r²SCAN", "starting_structure": "a calculated one from the Alexandria database"}, "values": {"magnetic_order": "antiferromagnetic", "kind_of_order_is_decided_in_this_method": true, "net_moment_μB_per_formula_unit": 0.0, "site_moments_μB": {"Np2": [0.94, -0.94], "O3": [0.03, -0.03]}, "with_spin_orbit": {"sizes_of_spin_moments_μB": {"Np": {"from": 0.0, "to": 0.87}}}, "without_it_on_the_same_k_points": {"sizes_of_spin_moments_μB": {"Np": {"from": 0.0, "to": 0.94}}}, "list_of_orders": [{"order": "the ground state's order (spins opposed in all of the Np–Np pairs at 3.87 Å and none at 6.06 Å)", "energy_meV_per_magnetic_atom": -6.8}, {"order": "spins opposed in 2/3 of the Np–Np pairs at 3.87 Å and 2/3 at 6.06 Å", "energy_meV_per_magnetic_atom": -0.5}, {"order": "parallel spins", "energy_meV_per_magnetic_atom": 0}, {"order": "spins opposed in none of the Np–Np pairs at 3.87 Å and all at 6.06 Å", "energy_meV_per_magnetic_atom": 0.2}]}, "ground_state": {"method": "r²SCAN", "program": "dft", "energy_above_hull_meV_per_atom": 82}, "notes_on_the_results": {"notes": ["By their coarse meshes of k-points, the list's energies can be several meV off.", "The crystal's relaxation began in space group R-3m with 18 atoms in the primitive cell, and didn't keep that symmetry.", "Spins are opposed in all of the Np2–Np2 pairs at 3.87 Å. The spins form alternating (010) layers, 3.9 Å apart.", "This is the lowest state found from 11 collinear starts. The list's distances and energies, per magnetic atom, are from rougher runs with fewer k-points, on the structure relaxed from parallel spins. With the two compared states relaxed and with the full k-points, this state lies 104 meV per magnetic atom below parallel spins. The list leaves out further states, from +3.0 up. In the list, the states at −0.5, 0 and +0.2 are metals. The atoms that count as magnetic here are 2/3 of the Np.", "This order ends lower than in the list, after a relaxation that shifts atoms by up to 0.34 Å.", "The ground state's band edges weren't searched for again with spin–orbit coupling, so its gap with that may be too wide."]}}